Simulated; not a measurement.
{"formula": "SrYAuSi3", "space_group": "Fmmm", "property": "optical response and colour of a metal", "method": {"name": "r²SCAN", "program": "dft", "known_error": "In our tests on 21 metals, its reflectance near 633 nm missed the measured one by 4 percentage points in the median, but by 19 to 28 in copper, TiN and AuAl₂, and in an earlier test by 38 in VN."}, "notes": ["The spectrum is that of independent particles, without local fields or spin–orbit coupling. The free electrons' damping isn't calculated, but taken as 0.1 eV. The transitions between bands are smeared by 0.1 eV, and their lifetimes, which would smooth peaks and dips, are left out.", "A reflectance is a flat surface's at normal incidence, and the colour is that of its mirror reflection in daylight. They and ε are means over polarisations. The film is free-standing and has that mean ε, and the sunlight is AM1.5G. The sphere is far smaller than the wavelength, and a value for a range is a mean over photon energy. The dip is the lowest clear local minimum from 390 to 750 nm, and its place is only rough.", "The lowest plasmon is taken as the first energy at which ε₁ rises through zero with an ε₂ under 2, or under 5 if that zero is sharp. The strongest peak of energy loss can lie far higher. Over 8 eV ε₁ often grazes zero, so the plasmon can be many eV wide, and another zero could have counted. Its energy hasn't been tested against measurement."], "values": {"unscreened_plasma_energy_of_free_electrons_eV": 3.22, "least_unscreened_plasma_energy_over_polarisations_eV": 2.93, "polarisation_of_plasmon_and_onset": "along a", "lowest_plasmon_eV": 14.19, "interband_onset_eV": null, "reflectance_percent": {"450 nm": 43, "550 nm": 48, "633 nm": 45, "650 nm": 45}, "permittivity_at_633_nm": {"ε1": 13, "ε2": 17}, "dip_in_reflectance": {"wavelength_nm": 420, "reflectance_percent": 42}, "interband_ε2": {"0.5 eV": 19, "0.75 eV": 15, "1 eV": 11, "1.25 eV": 7.1, "1.5 eV": 11, "2 eV": 17, "3 eV": 13, "5 eV": 7.9}, "colour_CIELAB": {"L*": 74, "a*": -4, "b*": 4, "C*": 6}, "sunlight_absorbed_by_an_opaque_piece_percent": 55, "daylight_through_a_10_nm_film_percent": 22, "width_of_hyperbolic_range_eV": 0.0, "absorption_of_a_small_sphere_in_water_um2_per_um3": {"400 to 700 nm": 13, "700 to 1350 nm": 5.8}, "mean_interband_ε2_from_800_to_2500_nm": 12}, "structure": {"cell": {"a": 8.254, "b": 8.782, "c": 14.291}, "sites": [["Sr", "8h", 0, 0.2493, 0], ["Y", "8f", 0.25, 0.25, 0.25], ["Au", "8i", 0, 0, 0.3311], ["Si", "8i", 0, 0, 0.1651], ["Si", "16n", 0.2464, 0, 0.0843]], "relaxed_in": "r²SCAN", "starting_structure": "a calculated one from the Open Quantum Materials Database"}, "ground_state": {"method": "r²SCAN", "program": "dft", "energy_above_hull_meV_per_atom": 50, "magnetic_order": "none"}, "notes_on_the_results": {"notes": ["The free electrons' plasma energy is 3.22 eV (3.6 along a, 2.9 along b and 3.1 along c). The plasmon is given for light polarised along a, where the crystal conducts best. That polarisation's ε₁ first rises through zero at 0.89 eV, but with an ε₂ of 12 that is too damped to count as a plasmon. The lowest zero that is sharp, or has little loss, is the plasmon at 14.19 eV.", "Up to 8 eV, the mean ε₂ of the transitions between bands has a local peak of 21 at 2.2 eV. For light polarised along a, the ε₂ of the transitions between bands is already over 1 at 0.3 eV, the lowest energy that is looked at, so no onset is given. A clear window, in which it stays under 1 just above the plasmon, is looked for only where the plasmon lies under 5 eV.", "At 633 nm, by axis, ε is 17 + 19i along a, 4.5 + 10i along b and 17 + 21i along c. Depending on the polarisation, it reflects 48% along a, 37% along b and 50% along c, a contrast of 12 points by the unrounded values.", "Between 0.5 and 5 eV, a small sphere of it in water absorbs with its most prominent peak at 1.04 eV, where its cross-section for each volume is 7.8 μm² per μm³ and ε is 0.21 + 12i for the polarisation that absorbs most. By 5 eV that cross-section has risen further, to 60. The sphere's plasmon needs ε₁ near −3.5 and a small ε₂.", "From 3.55 eV to 6.08 eV, ε₁ is negative for one polarisation and positive for another, and that is the widest of several such stretches. But to count as hyperbolic it has to be larger in size than ε₂ in both, and no such range is 0.05 eV wide. Within that stretch it comes nearest at 4.14 eV, where ε is −3.3 + 12i along a, 3.2 + 7.9i along b and −5.5 + 13i along c."]}, "run_times": {"this_property": ["r²SCAN single point with independent-particle optics (12 atoms, 243 k-points, 147 bands, k·p interpolation between the k-points): 3.0 min on 4 vCPUs (Intel Xeon)."]}}